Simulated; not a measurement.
{"formula": "Rb2Mg5As4", "space_group": "Cmcm", "property": "point defect", "of": {"defect": "interstitial Rb"}, "method": {"name": "r²SCAN+rVV10 supercell at one k-point, searched from several starting structures in PBEsol, corrected for its size, and set against HSE06's band edges", "program": "VASP 6.6.1, with our DFT code for the band edges and the permittivity, and pydefect 0.10.1 for the correction"}, "notes": ["Charges from +1 to −1 were calculated, in a supercell of 66 atoms whose images lie 12.2 Å apart. There, at one mean-value k-point, away from Γ, VASP relaxed seven defect structures with PBEsol, and then, with r²SCAN+rVV10, the best at each charge that the defect held. A relaxation stops, often at its first step in the second functional, once it is predicted to gain under 4 meV more in the first or 8 meV in the second, and that gain is counted. One that runs out of steps may have up to 50 meV left. The size correction (after Kumagai and Oba) uses a static permittivity of 11.1 to 12.8 by axis.", "Only its likeliest places were calculated, so a lower one may have been missed. Only the nearest neighbours are listed, so longer bonds may be left out.", "The remaining notes are on the crystal's structure and ground state.", "The gap in r²SCAN+rVV10 is typically 20 to 30% too narrow, by our tests."], "caution": "Some of these results are doubtful; see the notes after them.", "values": {"host_band_gap_eV": 2.1, "stable_charges": [1, 0], "transition_levels": [{"charges": "+1/0", "above_valence_band_eV": 2.09, "below_conduction_band_eV": 0.02, "kind": "shallow donor"}], "formation_energy_with_fermi_level_at_valence_band_top_eV": {"+1": 1.63, "0": 3.71}, "formation_energy_with_fermi_level_in_mid_gap_eV": 2.68, "growth_for_these_energies": {"favours_the_defect": "most", "chemical_potentials_from_elements_at_0_K_eV": {"Rb": -0.46}, "in_equilibrium_with": ["elemental Mg", "solid RbMgAs (structure by analogy)"]}, "opposite_growth": {"chemical_potentials_from_elements_at_0_K_eV": {"Rb": -1.27}, "in_equilibrium_with": ["solid Mg₃As₂ from the Materials Project", "solid Rb₃As₇ from the Materials Project"], "adds_to_formation_energy_eV": 0.81}}, "structure": {"cell": {"a": 12.218, "b": 7.332, "c": 12.309}, "sites": [["Rb", "8e", 0.2123, 0, 0], ["Mg", "4c", 0, 0.0061, 0.25], ["Mg", "8f", 0, 0.3588, 0.6093], ["Mg", "8g", 0.1441, 0.3741, 0.25], ["As", "8f", 0, 0.2726, 0.0964], ["As", "8g", 0.1567, 0.7452, 0.25]], "relaxed_in": "r²SCAN+rVV10", "starting_structure": "a guess, made by putting other elements into another crystal's structure, and relaxing or resizing it with learned potentials"}, "ground_state": {"method": "r²SCAN+rVV10", "program": "our DFT code", "energy_above_hull_meV_per_atom": 0, "magnetic_order": "none"}, "notes_on_the_results": {"notes": ["Aligned by the mean electrostatic potential, HSE06's valence-band top lies 0.23 eV below r²SCAN+rVV10's, and its conduction-band bottom 0.08 eV below r²SCAN+rVV10's, whose gap is 1.95 eV with the supercell's settings. Unless it is said below, a deep level stays put while those edges move, so its depth changes by that edge's shift.", "The level (+1/0) is shallow: no deeper state of its electron was found by a search that began in PBEsol, and a hydrogen-like model with a calculated band mass of 0.16 free-electron masses binds it by roughly 0.016 eV.", "At a charge of +1, it has 2 Rb at 2.95 to 3.01 Å, 4 As at 3.21 to 3.40 Å and 4 Mg at 3.43 to 3.57 Å, and one Rb atom has moved 1.4 Å away from it.", "From its element at 0 K, whatever else that would form, it costs 0.46 eV less.", "With the Fermi level at the valence-band top, the formation energy is 7.72 eV at a charge of −1. By these runs that charge is never stable, and in a larger cell the defect may not keep it."], "on_the_method": {"known_error": "This sort of defect wasn't checked systematically, but donors' levels deeper than 0.1 eV were 0.4 eV from measured ones on average, and anion vacancies' 0.6 eV; formation energies were 0.5 eV off for Schottky and Frenkel pairs, nearly all in halides, and a like calculation of neutral oxygen vacancies was 0.8 eV off."}}, "run_times": {"this_property": ["Our DFT code, r²SCAN single point (22 atoms, 16 k-points): 16 s on 4 vCPUs (Intel Xeon).", "Our DFT code, r²SCAN single point (22 atoms, 81 k-points): 9 s on 16 vCPUs (AMD EPYC).", "Our DFT code, r²SCAN single point with band energies, 2 runs (22 atoms, 16 k-points): 6 s (bands at 17 k-points) and 18 s (bands at 43 k-points) on 16 vCPUs.", "Our DFT code, r²SCAN single point with band energies, 2 runs (22 atoms): 28 s (16 k-points, bands at 8 k-points) and 37 s (32 k-points, bands at 4 k-points) on 4 vCPUs (Intel Xeon).", "Our DFT code, HSE06 single point with band energies (22 atoms, 24 k-points, bands at 1 k-point): 1.9 min on 32 vCPUs (Intel Xeon).", "Our DFT code, r²SCAN DFPT Γ-point phonons, permittivity and Born charges with their ground state (22 atoms, 32 k-points, further k-points of its own for the field's response): 2.5 min on 16 vCPUs (AMD EPYC).", "pydefect, finite-size charge corrections, 7 runs: 2 to 3 s each on 4 vCPUs, summing to 17 s.", "Its runs, timed or not, include those on the perfect crystal, and any on an element, but not those behind its hull of competing phases."]}}